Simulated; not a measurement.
{"fragment": "W", "formula": "W", "covered_by": "Si*, 15 in the cell, or 12.1 a nm²", "face": "tetragonal WSi₂(112)", "about": "Part of a network of reactions for the thermal atomic layer deposition of WSi2 on itself. The slab was cut from the crystal at rev-vdW-DF2's lattice (a = 3.226, c = 7.858 Å), and is 8.4 Å thick, with its lowest 57% of atoms held and Si outermost. In rev-vdW-DF2 it had the lowest surface energy of 19 endings of 9 low-index faces that aren't polar, each in its smallest cell, at chemical potentials midway between those of the film's equilibria with its two neighbouring solids. In rev-vdW-DF2's tests of this slab with Cl, CO and an adatom, a finer k-mesh than the energies' moved an energy of adsorption by up to 0.005 eV (0.3%), a wider cell (where the site was the same) by 0.04 eV (2.4%), and more held layers by 0.09 eV (5.5%), where the percentages are of those energies' mean size. Its outer atoms shift off their symmetric places, in patterns that lie within 0.02 eV a cell of one another. The film is taken to be this form of the crystal, though it may grow in another, or be amorphous.", "method": "Plane-wave PAW DFT in our DFT code. rev-vdW-DF2 made the structures and vibrations, from starts that learned potentials proposed, and r²SCAN+rVV10, optB88-vdW and RPBE are single points on those structures. optB88-vdW is close kin to rev-vdW-DF2, so their agreement shows little. RPBE has no dispersion, so it binds large fragments too weakly, to the slab and to each other. A star marks what is adsorbed. Energies are electronic, with no zero-point energy unless they say so. PET-MAD ran with D3 dispersion. The slab is W24Si60, with its lowest 48 atoms held, in a cell of 1.24 nm² by 25 Å, with a dipole correction. Its k-mesh is 2×2 shifted for structures and 3×3 for energies, which are extrapolated from a Gaussian smearing of 0.2 eV. Each energy had a search for lower electronic states. rev-vdW-DF2's also tested for a magnet, and the other methods have spin only where it found one. In a bond or a structure the slab's atoms are marked (s) and the layer's (l), and z is from the slab's highest atom under the layer alone. Atoms count as bonded within 1.22 times the sum of their covalent radii plus 0.1 Å, and hollows of different stacking aren't told apart. Wavenumbers are with the slab held still, so by the reduced mass the stretch of a bond to one of its atoms is too low, by up to about half where that atom is much the lighter. The layer is held still too, so the stretch of a heavy atom's bond to one of its light atoms can be several times too low. The layer serves as the surface. Its atoms stay near their places in the lowest arrangement found in which all touch the slab, and none of the slab's moves by over about 1.8 Å. Each energy is taken against that layer alone. Whatever the equation names is added to the whole layer. Whether such a layer would form, or last at a process's temperature, isn't tested here.", "the_layer_alone_in_rev-vdW-DF2": {"copies_by_their_bonds": {"Si to 1 Si": 9, "Si to 3 Si and 1 W": 6}, "contacts_of_bonding_length_between_copies": {"Si–Si": 30}}, "known_errors": ["Against 9 binding energies of H, O and small molecules on Ru, Rh and Ir, derived from measurements, the mean absolute error was 0.33 eV (29% of the mean size) in rev-vdW-DF2, 0.49 (43%) in r²SCAN+rVV10, 0.33 (29%) in optB88-vdW and 0.29 (25%) in RPBE. In rev-vdW-DF2, all of them were too strong. RPBE's error is mostly that of NH₃ and two alkanes, which it binds too weakly or not at all. In rev-vdW-DF2, 7 differences between them of over 0.2 eV (0.61 on average) were 25% off, and 100% had the right sign. So rev-vdW-DF2 missed our pass mark (0.2 eV and 25%, with differences under 50% off and 85% right in sign). Trends between faces are barely tested. No measured case had a halogen, a precursor or a large ligand, or was on Mo or a compound.", "That check is of clean faces. Among spectators only two values were checked, water's binding among O on Ru and CO's barrier to burning among O on Rh (with 0.44 of a layer, against the measured 0.5), and the mean absolute error was 0.18 eV (20% of the mean size) in rev-vdW-DF2, 0.33 (37%) in r²SCAN+rVV10, 0.18 (21%) in optB88-vdW and 0.27 (30%) in RPBE. These are too few for a pass.", "A lower arrangement may exist. A fragment that is no step's reactant has seldom had such a start.", "Of 161 random states and tops on covered faces, a search twice as long from another seed found one lower by over 0.1 eV for 29 (18%), by 1.12 eV at most, and only a higher one for 25. It found one for 1 of the 2 that had none.", "In 14 random cases with no spin in the narrower cells, VASP's r²SCAN+rVV10 gave the saddles' heights over their two ends within 0.008 eV of this program's on average (1.0% of their mean size), and 0.04 eV at worst."], "search": "The learned potential PET-MAD relaxed 32 starts. Another learned potential relaxed the lowest again, with more starts. DFT relaxed 2 of the proposed structures.", "reaction": "W(solid) → W*", "its_energy_eV": {"covered": {"rev-vdW-DF2": 0.1, "r²SCAN+rVV10": 0.03, "optB88-vdW": 0.15, "RPBE": 0.15, "range": "0.12 eV, 112% of their mean size (0.12 eV without RPBE)", "signs": "too near zero to tell"}, "clean": {"rev-vdW-DF2": 1.45, "r²SCAN+rVV10": 1.53, "optB88-vdW": 1.44, "RPBE": 1.31}}, "rise_from_the_clean_face_eV": {"rev-vdW-DF2": -1.35, "r²SCAN+rVV10": -1.5, "optB88-vdW": -1.29, "RPBE": -1.15, "range": "0.35 eV, 26% of their mean size (0.21 eV without RPBE)", "signs": "agree"}, "in_rev-vdW-DF2": {"bonded": "W to 9 Si and 2 W", "bonded_on_the_clean_face": "W to 5 Si and 2 W", "bonds_to_the_slab_Å": {"W1–Si(s)": [2.54, 2.56, 2.56, 2.59, 2.6], "W1–Si(l)": [2.55, 2.59, 2.74, 2.87], "W1–W(s)": [3.22, 3.27]}, "bader_charge_e": 0.11, "work_function_eV": {"the_layer_alone": 5.06, "with_it": 4.92}, "wavenumbers_cm-1": "145 156 169", "structure_Å": "W1 0.00 0.00 0.56; Si(s) 0.06 0.01 -1.98; W(s) -0.74 2.47 -1.37; W(s) 2.52 -0.77 -1.38; Si(s) -1.58 -1.64 -0.70; Si(s) 1.64 1.61 -0.57; Si(s) -2.34 0.88 -0.12; Si(s) 0.84 -2.31 -0.16; Si(l) -2.18 0.15 2.20; Si(l) -0.52 2.40 1.37; Si(l) 0.68 -2.18 2.30; Si(l) 2.40 -0.50 1.25"}, "doubts": ["Some of these results are doubtful; see the notes after them."], "notes_on_the_results": {"doubts": ["W* moves distant atoms of the slab or the layer by up to 0.82 Å, so its energy may include a change of the face itself."]}, "run_times": ["a search for a fragment's layers with the learned potential PET-MAD (113 atoms): 3,032 s on 16 vCPUs (AMD EPYC).", "anneals by molecular dynamics, and relaxations with a learned potential, and not DFT (99 atoms): 115 s on one shared H100.", "relaxations with a learned potential, and not DFT, 2 runs (99 to 100 atoms): 2 to 9 s each on one shared H100.", "rev-vdW-DF2 relaxation of a slab in our DFT code, 7 runs (99 to 100 atoms): 89 to 637 s each on 16 vCPUs (AMD EPYC, Intel Xeon).", "rev-vdW-DF2 single point on a slab in our DFT code, with a search for lower electronic states, 3 runs (99 to 100 atoms): 16 to 219 s each on 16 vCPUs (AMD EPYC).", "a search for a fragment's poses with the learned potential PET-MAD (100 atoms): 162 s on 16 vCPUs (AMD EPYC).", "r²SCAN+rVV10 single point on a slab in our DFT code, with a search for lower electronic states, 2 runs (99 to 100 atoms): 111 to 166 s each on 16 vCPUs (AMD EPYC).", "optB88-vdW single point on a slab in our DFT code, with a search for lower electronic states, 2 runs (99 to 100 atoms): 38 to 54 s each on 16 vCPUs (AMD EPYC).", "RPBE single point on a slab in our DFT code, with a search for lower electronic states, 2 runs (99 to 100 atoms): 26 to 29 s each on 16 vCPUs (AMD EPYC).", "rev-vdW-DF2 force constants of an adsorbate by finite differences in our DFT code (100 atoms): 180 s on 16 vCPUs (Intel Xeon)."]}